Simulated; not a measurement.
{"formula": "V9O17", "space_group": "P-1", "property": "electronic permittivity and Born charges", "method": {"name": "HSE06 perturbation theory, with the ions held, on the structure from r²SCAN+U (U = 1 eV on V), in its magnetic order", "program": "dft", "known_error": "In our tests of HSE06 on 15 magnetic insulators, beside four in which it gave no value or didn't finish, the electronic permittivity was typically 6% from the measured one, and no crystal's mean error was much over 10%, except in two compounds of Eu, whose values were 20 and 51% too high."}, "notes": ["The indices and the reflectance, at normal incidence, hold well below the gap and above the vibrations, and the polarisability is by Clausius and Mossotti's relation. A single permittivity is a mean over directions, and the single index and the reflectance follow from the mean electronic permittivity. The principal indices are listed lowest first, and the birefringence is their spread.", "Tensors have x along a and y in the plane of a and b, and a Born tensor is that of the atom at its site's listed position, with a row for each direction of the field. An element's sites are numbered in the structure's order.", "The structure's stability wasn't tested in HSE06.", "The remaining notes are on the crystal's structure and ground state.", "In our tests on oxides, the gap in r²SCAN with a U missed measured ones by 0.5 eV on average, and was about as often too wide as too narrow.", "r²SCAN+U can choose the wrong magnetic order, or give one to a crystal that really has none."], "caution": "Some of these results are doubtful; see the notes after them.", "values": {"electronic_permittivity": 7.82, "refractive_index": 2.8, "principal_refractive_indices": [2.627, 2.709, 3.035], "birefringence": 0.408, "reflectance_below_the_gap": 0.224, "electronic_polarisability_Å3_per_formula_unit": 43.2, "electronic_permittivity_tensor": [[8.21, 0.47, -0.91], [0.47, 7.08, -0.23], [-0.91, -0.23, 8.15]], "born_charges_e": [{"site": "V1", "mean": 5.88, "tensor": [[5.89, -0.13, -0.55], [0.06, 5.99, 0.07], [-0.25, 0.31, 5.75]]}, {"site": "V2", "mean": 6.52, "tensor": [[6.7, -0.5, 0.55], [-1.24, 7.91, -0.53], [1.08, -0.72, 4.96]]}, {"site": "V3", "mean": 5.93, "tensor": [[6.4, 1.64, -0.28], [0.86, 5.18, 0.32], [-0.9, -0.37, 6.2]]}, {"site": "V4", "mean": 3.8, "tensor": [[3.98, -1.09, 1.27], [-0.94, 4.57, 0.02], [0.01, -0.03, 2.86]]}, {"site": "V5", "mean": 4.84, "tensor": [[4.78, 1.19, -0.48], [0.84, 4.32, -0.09], [0.21, 0.37, 5.43]]}, {"site": "V6", "mean": 3.57, "tensor": [[4.0, -0.47, 0.57], [-0.16, 3.6, -0.62], [1.02, -0.16, 3.12]]}, {"site": "V7", "mean": 5.05, "tensor": [[5.31, 0.1, -1.08], [0.73, 4.31, 0.08], [-1.03, -0.17, 5.52]]}, {"site": "V8", "mean": 5.12, "tensor": [[5.35, 0.61, -0.09], [0.12, 4.61, -0.26], [0.41, 0.53, 5.42]]}, {"site": "V9", "mean": 6.47, "tensor": [[7.37, -1.04, 0.43], [-0.88, 7.13, -0.77], [-0.02, -0.75, 4.9]]}, {"site": "V10", "mean": 5.35, "tensor": [[5.94, 0.4, 0.09], [0.73, 5.43, 0.67], [-0.44, -0.02, 4.68]]}, {"site": "O1", "mean": -2.69, "tensor": [[-4.18, -1.45, -0.11], [-1.11, -1.53, 0.36], [-0.96, 0.2, -2.35]]}, {"site": "O2", "mean": -3.05, "tensor": [[-3.32, -1.03, 1.61], [-0.89, -1.88, -0.03], [1.56, 0.18, -3.95]]}, {"site": "O3", "mean": -2.6, "tensor": [[-2.69, 0.13, -0.97], [0.59, -3.31, 0.02], [-0.84, 0.28, -1.8]]}, {"site": "O4", "mean": -2.57, "tensor": [[-2.64, -0.69, 1.82], [-0.77, -1.36, 0.54], [1.92, 0.54, -3.72]]}, {"site": "O5", "mean": -3.24, "tensor": [[-2.87, 1.37, -0.98], [1.51, -4.77, 0.3], [-1.53, 0.28, -2.09]]}, {"site": "O6", "mean": -2.54, "tensor": [[-2.87, 0.61, -1.1], [0.5, -2.95, 0.15], [-0.81, 0.02, -1.8]]}, {"site": "O7", "mean": -1.47, "tensor": [[-1.46, -0.53, -0.21], [-0.45, -1.56, -0.31], [-0.34, -0.18, -1.38]]}, {"site": "O8", "mean": -2.81, "tensor": [[-3.49, -1.53, 0.13], [-1.19, -2.39, -0.47], [1.26, 0.39, -2.57]]}, {"site": "O9", "mean": -2.56, "tensor": [[-1.79, 0.54, 0.54], [0.23, -3.15, -0.03], [0.49, -0.6, -2.73]]}, {"site": "O10", "mean": -2.81, "tensor": [[-3.71, 0.66, -1.54], [0.28, -3.61, -0.35], [0.23, -0.31, -1.11]]}, {"site": "O11", "mean": -3.18, "tensor": [[-3.59, 2.07, -1.0], [1.45, -4.25, 0.22], [-0.68, -0.75, -1.71]]}, {"site": "O12", "mean": -2.71, "tensor": [[-2.61, 0.54, -0.22], [0.39, -2.52, -0.5], [-0.03, -0.71, -2.99]]}, {"site": "O13", "mean": -3.15, "tensor": [[-3.31, -1.03, 1.28], [-1.04, -2.22, -0.22], [1.04, -0.19, -3.92]]}, {"site": "O14", "mean": -2.6, "tensor": [[-2.53, -0.94, 0.58], [-0.91, -1.62, -0.13], [-0.48, -0.85, -3.65]]}, {"site": "O15", "mean": -2.77, "tensor": [[-2.43, 0.28, -0.28], [0.38, -3.27, 0.45], [-0.54, 0.88, -2.61]]}, {"site": "O16", "mean": -3.19, "tensor": [[-3.54, 0.63, -1.46], [1.15, -4.26, 0.42], [-1.21, 1.44, -1.77]]}, {"site": "O17", "mean": -2.39, "tensor": [[-2.4, -0.64, 1.49], [-0.83, -1.45, 0.45], [1.27, 0.17, -3.31]]}]}, "structure": {"cell": {"a": 5.438, "b": 6.946, "c": 14.538, "alpha": 95.64, "beta": 89.9, "gamma": 107.31}, "sites": [["V", "1a", 0, 0, 0], ["V", "1c", 0, 0.5, 0], ["V", "2i", 0.1487, 0.3924, 0.7755], ["V", "2i", 0.149, 0.8928, 0.7753], ["V", "2i", 0.2718, 0.9038, 0.3339], ["V", "2i", 0.2721, 0.4173, 0.3437], ["V", "2i", 0.302, 0.8059, 0.5467], ["V", "2i", 0.2913, 0.3028, 0.542], ["V", "2i", 0.4252, 0.7995, 0.1075], ["V", "2i", 0.4159, 0.3022, 0.1198], ["O", "2i", 0.0348, 0.816, 0.4579], ["O", "2i", 0.0607, 0.6374, 0.1263], ["O", "2i", 0.0434, 0.1066, 0.7262], ["O", "2i", 0.1057, 0.7582, 0.6384], ["O", "2i", 0.1227, 0.2927, 0.0357], ["O", "2i", 0.1348, 0.6185, 0.3071], ["O", "2i", 0.2077, 0.2719, 0.2198], ["O", "2i", 0.2201, 0.0294, 0.8981], ["O", "2i", 0.3017, 0.546, 0.4815], ["O", "2i", 0.2842, 0.6793, 0.8041], ["O", "2i", 0.2966, 0.0116, 0.0813], ["O", "2i", 0.3551, 0.1878, 0.4054], ["O", "2i", 0.3592, 0.6672, 0.9885], ["O", "2i", 0.3741, 0.4377, 0.6605], ["O", "2i", 0.4616, 0.1037, 0.5716], ["O", "2i", 0.456, 0.398, 0.846], ["O", "2i", 0.4788, 0.9468, 0.2444]], "relaxed_in": "r²SCAN+U (U = 1 eV on V)", "starting_structure": "a calculated one from the Materials Project"}, "ground_state": {"method": "r²SCAN+U", "program": "dft", "energy_above_hull_meV_per_atom": 3, "magnetic_order": "ferromagnetic", "kind_of_order_is_decided_in_this_method": false}, "notes_on_the_results": {"notes": ["Where the gap without exact exchange is narrow or closed, as it is here, HSE06's electronic permittivity can be far off.", "The remaining notes are on the crystal's structure and ground state.", "The magnetic order is undecided, since the lowest states are too close to rank with confidence."]}, "run_times": {"this_property": ["HSE06 single point (52 atoms, 18 k-points, spin-polarised): 74 min on 16 vCPUs (AMD EPYC).", "HSE06 DFPT permittivity and Born charges with their ground state (52 atoms, 18 k-points, further k-points of its own for the field's response, spin-polarised): 44 min on 32 vCPUs (AMD EPYC).", "Together these used 43 vCPU-hours."]}}